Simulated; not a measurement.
{"formula": "C10H8Au2Br6N2", "space_group": "C2/c", "property": "orbital make-up of the electronic states", "method": {"name": "r²SCAN+rVV10, with Löwdin's projections of the states", "program": "our DFT code", "known_error": "In our tests on 61 crystals, our DFT code and VASP agreed within 0.05 eV on a centre and 1 point on a share nine times in ten, but another choice of orbitals often changes a share by 10 to 60% of itself, and typically moves a centre by 0.1 eV, or by 0.3 for an early metal's d and 0.7 for a metal's p."}, "notes": ["Our DFT code projects the states on free atoms' orbitals, made orthogonal by Löwdin's method, and our own script averages over energy, so counts and shares are approximate.", "A shell's centre is the mean energy of the middle 80% of its filled states, over all its element's atoms, and its marks are the means around their 10% and 90% points. Its count includes its share of the bonds, so a formally empty shell has one too.", "What a shell has below the lowest energy that is counted, as in the 2s bands of N, O and F, is left out, so its count can be short.", "Energies are from the valence-band top, and states are counted down to −12 eV. A shell may have gaps between its marks, so its centre is a mean and needn't be a level. Weight in a distant band can pull a mark far out, and the centre too.", "The shares of the highest filled and the lowest empty state are means over any states that are degenerate with them. Those within 0.3 eV can differ, since a flatter band nearby can outweigh that state.", "The rest of the states lies in shells that aren't named, such as most elements' outer s, or in no orbital, as between the atoms. Most metals' empty p shells aren't projected on, so their neighbours' counts and shares take in part of that weight.", "These states are calculated without spin–orbit coupling, which would split Au 5d and Br 4p."], "caution": "The crystal's structure or ground state is in some doubt; see the notes after the results.", "structure": {"cell": {"a": 8.277, "b": 13.783, "c": 15.776, "beta": 103.98}, "sites": [["N", "8f", 0.1272, 0.2153, 0.32], ["H", "8f", 0.0605, 0.3494, 0.5132], ["H", "8f", 0.1031, 0.0273, 0.8015], ["H", "8f", 0.1588, 0.4852, 0.071], ["H", "8f", 0.2038, 0.2042, 0.5896], ["Au", "4c", 0.25, 0.25, 0], ["Au", "4e", 0, 0.331, 0.25], ["C", "8f", 0.0709, 0.1271, 0.2877], ["C", "8f", 0.1478, 0.0433, 0.3265], ["C", "8f", 0.1637, 0.3586, 0.5698], ["C", "8f", 0.2182, 0.4495, 0.6016], ["C", "8f", 0.2435, 0.277, 0.611], ["Br", "8f", 0.0823, 0.11, 0.0199], ["Br", "8f", 0.1565, 0.4571, 0.3401], ["Br", "8f", 0.1658, 0.2283, 0.8414]], "relaxed_in": "r²SCAN+rVV10", "starting_structure": "a measured one from the Crystallography Open Database"}, "values": {"filled_shells": {"N 2p": {"electrons_per_atom": 3.4, "centre_eV": -5.49, "lower_mark_eV": -9.9, "upper_mark_eV": -2.0}, "H 1s": {"electrons_per_atom": 0.7, "centre_eV": -5.96, "lower_mark_eV": -9.8, "upper_mark_eV": -3.6}, "Au 5d": {"electrons_per_atom": 9.1, "centre_eV": -3.94, "lower_mark_eV": -5.7, "upper_mark_eV": -1.7}, "C 2p": {"electrons_per_atom": 2.7, "centre_eV": -5.13, "lower_mark_eV": -9.7, "upper_mark_eV": -1.6}, "Br 4p": {"electrons_per_atom": 5.3, "centre_eV": -1.41, "lower_mark_eV": -4.1, "upper_mark_eV": -0.3}}, "shares_within_0.3_eV_of_the_valence_band_top_percent": {"Br 4p": 90, "C 2p": 5, "Au 5d": 4, "N 2p": 1, "the rest": 1}, "shares_within_0.3_eV_of_the_conduction_band_bottom_percent": {"Br 4p": 67, "Au 5d": 28, "C 2p": 1, "N 2p": 1, "the rest": 4}, "shares_of_the_highest_filled_state_percent": {"Br 4p": 90, "C 2p": 6, "N 2p": 1, "Au 5d": 1, "the rest": 1}, "shares_of_the_lowest_empty_state_percent": {"Br 4p": 67, "Au 5d": 28, "C 2p": 1, "the rest": 4}}, "ground_state": {"method": "r²SCAN+rVV10", "program": "our DFT code", "energy_above_hull_meV_per_atom": 220, "magnetic_order": "none"}, "notes_on_the_results": {"notes": ["The remaining notes are on the crystal's structure and ground state.", "In our tests on crystals of molecules, so narrow a gap in r²SCAN+rVV10 was typically 25 to 40% narrower than HSE06's."]}, "run_times": {"this_property": ["Our DFT code, r²SCAN+rVV10 single point with density of states (56 atoms, 48 k-points, 256-point k-mesh for the density of states): 5.3 min on 16 vCPUs (Intel Xeon)."]}}